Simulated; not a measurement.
{"subject": "Diffusion of one W adatom on Al(111) with Co in a quarter of its top layer", "series": ["Adatoms on Al(111) with Co in a quarter of its top layer, in which the adatom changes", "W adatoms on Al(111), with a solute in a quarter of its top layer, in which the solute changes"], "substrate": "The cell has Al₆₀Co₄ and one adatom, in 11.35 × 11.35 Å at 60°, and is 22.5 Å high. It was cut from the fcc crystal (a = 4.014 Å in PBEsol), with close-packed rows along x, and its lowest 32 atoms are held. The added element's arrangement is a chosen model, p(2×2), and wasn't compared with others, such as mixed, clustered or misfitted ones. The clean slab was relaxed in each semilocal method, also from one random shake, after which it distorted by up to 1.95 Å in PBEsol (which lowers the cell by 1.69 eV) and by up to 2.10 Å in RPBE (which lowers the cell by 1.42 eV). Each method keeps its own lowest structure, and the others' began from r²SCAN+rVV10's. No other reconstruction was tried, whatever the real face does.", "method": {"PBEsol": "Plane-wave PAW in the DFT code, with a cutoff of 420 eV (the middle of a smooth one), 3 × 3 k-points centred on Γ, Gaussian smearing of 0.15 eV extrapolated to zero, and a dipole correction. Spin is collinear, with a free moment. Each site and saddle is converged to 0.03 eV/Å on DFT's own forces, and each saddle's DFT curvature along its path is negative or nearly zero, unless a doubt says otherwise. Forces had an SCF tolerance of 1e-6 eV an atom, which is looser than the default. Each energy had the default, and the program's search for lower electronic states. In a magnetic slab that search keeps the order of the slab's moments.", "r²SCAN+rVV10": "Converged in the same way at its own lattice constant (-0.6%), with a cutoff of 510 eV. PBEsol's points didn't give its barriers, so it had a search of its own, from those paths.", "RPBE": "Converged in the same way at its own lattice constant (+1.3%), with a cutoff of 420 eV. Its points began at PBEsol's, and it had no search of its own for other sites or paths.", "search": "The learned potential PET-OMat-S v1.0.0, corrected to this case's 72 PBEsol points, proposed the structures. From 43 unlike places it found 5 sites and traced 9 paths between sites. Exchange with the surface's atoms isn't covered. Every energy here is DFT's, but which sites a saddle joins, and the stability of each point in other directions, rest on that corrected potential.", "left_out": "The energies have no zero-point or thermal part, and no spin–orbit coupling. The cell is neutral, and the surface has no defects but those named."}, "known_errors": ["No measurement on a strained, capped, alloyed or partly covered metal was compared. Against 87 measured barriers on flat faces, mostly of metals, r²SCAN+rVV10's median error is 26% (0.08 eV), more often too high than too low, which misses our mark of 20%. Between cases that share an adatom or a substrate and differ by over 0.1 eV, it has the right order in 169 of 186 pairs, with a mean error of 47% of the mean difference. The measurements have errors too, and those of different laboratories sometimes differ severalfold. On the 67 that all three have, the median errors are 25% in r²SCAN+rVV10, 26% in PBEsol and 19% in RPBE.", "Against 26 measured adsorption energies of metal atoms, nearly all on metals, r²SCAN+rVV10's median error is 26% (0.53 eV; always guessing the measured median gives 15%), and it binds too strongly in 21. That misses our mark of 10%.", "A harder search from other starts, begun on another potential, was made for 24 random cases of this sort. It changed none of 31 barriers by over 0.03 eV, and 2 more had a value in only one of the searches. Rearranged structures are only met by chance, and it met one over 0.1 eV below the usual search's lowest in 1 of those cases. In one its lowest site was 1.6 eV (20%) higher.", "In 15 random cases on flat metals, two more layers with a finer k-mesh and more vacuum changed barriers by a mean of 0.01 eV (2% of their mean size) and at most 0.03 eV, and adsorption energies by a mean of 0.04 eV (1% or less of their mean size) and at most 0.14 eV. In 1 case the larger cell gave no barrier. In one more the two cells' lowest sites were unlike structures, 2.8 eV apart.", "In 11 random cases on flat metals, a wider cell changed barriers by a mean of 0.01 eV (3% of their mean size) and at most 0.07 eV, and adsorption energies by a mean of 0.04 eV (1% of their mean size) and at most 0.11 eV. In one more the two cells' lowest sites were unlike structures, 1.1 eV apart."], "meanings": "An adsorption energy is from the clean slab and the free atom, and is negative where the atom binds. A barrier for hopping is the highest saddle on the lowest route that was found from the adatom's lowest site to a copy of it, less that site's energy. A structure counts as rearranged, and not as a site, if an atom of the slab has left its place, or if the adatom lies over 2 Å below where it would touch the slab from above (by covalent radii).", "doubts": ["Some of these results are doubtful; see the notes after them."], "energies_eV": {"adsorption energy": {"PBEsol": -7.705, "RPBE": -6.297}, "adsorption energy in the rearranged structure": {"PBEsol": -9.834}}, "not_found": ["PBEsol has no barrier for hopping in the easiest direction, as the paths that were tried lead down into a rearranged structure.", "r²SCAN+rVV10 has no barrier for hopping in the easiest direction, as the starts that were followed sank or reacted on the learned potential. That is no proof that DFT has no site on the surface."], "agreement_between_methods": ["The adsorption energy spans 1.408 eV among these 2 methods, or 20% of their mean size.", "They agree on the sign of each energy that more than one of them gives."], "sites_and_saddles_in_PBEsol": {"lowest site": {"nearest_neighbours_A": "1 Al at 2.57, 2 Al at 2.58, 3 Al at 2.60, 1 Al at 2.61, 1 Co at 3.03, 1 Co at 3.08", "height_over_the_clean_slab's_outermost_atom_A": -0.79, "most_displaced_atom_of_the_slab": "Al, by 1.34 Å, with its neighbours 1 W at 2.57, 1 Co at 2.59 Å", "adatom's_Bader_charge_e": -2.74, "adatom's_Hirshfeld_moment_muB": 0.0, "change_in_the_work_function_eV": 0.09, "atoms_around_the_adatom_A": "W 0.00 0.00 0.00; Al 2.49 -0.42 0.48; Al -2.52 0.28 0.47; Al -0.08 1.63 -2.00; Al 1.41 -0.91 -1.98; Al 1.15 2.30 0.39; Al -1.46 -0.88 -1.97; Al -0.98 -2.38 0.43; Co -1.58 2.59 -0.15; Co 1.46 -2.71 -0.15; Al 2.80 1.60 -1.85; Co -3.27 -1.88 -0.37; Al -2.81 1.69 -2.04; Al 0.10 -3.36 -2.02"}, "other site 1": {"energy_over_the_lowest_site_eV": 2.014, "place": "2.0 Å from a bridge", "nearest_neighbours_A": "1 Co at 2.16", "height_over_the_clean_slab's_outermost_atom_A": 0.88, "most_displaced_atom_of_the_slab": "Al, by 0.62 Å", "adatom's_Bader_charge_e": -1.71, "adatom's_Hirshfeld_moment_muB": 0.0, "change_in_the_work_function_eV": -0.09, "atoms_around_the_adatom_A": "W 0.00 0.00 0.00; Co 0.03 0.17 -2.15; Al 2.27 -0.65 -1.00; Al -2.12 -0.88 -1.25; Al -1.71 1.81 -0.87; Al 1.26 2.17 -1.02; Al 0.11 -2.56 -1.02; Al 0.06 -1.47 -3.78; Al -1.38 1.17 -3.71; Al 1.61 0.94 -3.73"}, "rearranged structure": {"energy_over_the_lowest_site_eV": -2.13, "place": "beneath the surface", "nearest_neighbours_A": "2 Al at 2.72, 4 Al at 2.76, 1 Al at 2.77, 1 Al at 2.78, 1 Al at 2.79, 1 Al at 2.81, 1 Al at 2.88, 1 Al at 2.98, 1 Co at 3.08", "height_over_the_clean_slab's_outermost_atom_A": -2.88, "most_displaced_atom_of_the_slab": "Al, by 2.86 Å, with its neighbours 1 Al at 2.76, 1 W at 2.78, 2 Al at 2.81, 1 Al at 2.82, 1 Al at 2.83, 1 Al at 2.84, 2 Al at 2.85 Å", "adatom's_Bader_charge_e": -2.36, "adatom's_Hirshfeld_moment_muB": 0.0, "change_in_the_work_function_eV": 0.08, "atoms_around_the_adatom_A": "W 0.00 0.00 0.00; Al 1.42 -0.78 -2.19; Al -1.42 -0.78 -2.19; Al -2.75 0.14 0.03; Al 2.76 0.04 0.04; Al 0.24 -1.29 2.43; Al 0.00 1.68 -2.19; Al -1.41 -2.39 0.04; Al 1.44 -2.38 0.13; Al 1.43 2.40 0.06; Al -1.37 2.46 0.01; Al -1.26 1.13 2.32; Al 1.55 0.90 2.38; Co -2.11 -1.15 1.93; Al 0.00 -3.23 -2.19; Al 2.84 1.68 -2.19; Al -2.84 1.68 -2.19; Al 3.02 -1.56 2.46"}}, "clean_surface": {"work_function_eV": {"PBEsol": 4.02, "r²SCAN+rVV10": 4.07, "RPBE": 3.9}, "largest_Hirshfeld_moment_of_an_atom_muB": {"PBEsol": 0.0, "r²SCAN+rVV10": 1.33, "RPBE": 0.0}}, "free_atom": {"moment_muB": {"PBEsol": 6.0, "r²SCAN+rVV10": 6.0, "RPBE": 6.0}, "note": "Each is that method's lowest state, while the real atom has 4 unpaired electrons (by ASE's table)."}, "notes_on_the_results": {"doubts": ["The search met a structure in which the atom has gone beneath the surface, or displaced or reacted with its atoms, and which is 2.13 eV lower in PBEsol. So any barriers are those of a metastable adatom, and the barrier to that structure, which wasn't calculated, may be lower.", "At the lowest site one of the slab's atoms has moved by 1.3 Å, so the adatom is partly embedded or the surface has buckled under it.", "At the rearranged structure an atom far from the adatom has moved by 0.5 Å, so its energy probably depends on the cell's size.", "The clean slab is magnetic in r²SCAN+rVV10 (up to 1.33 μB on an atom), but not in PBEsol and RPBE. That magnetism may be an error of the functional, which its values then carry.", "The clean slab takes another structure in PBEsol and RPBE than in r²SCAN+rVV10, so their values are for unlike surfaces."]}, "run_times": ["r²SCAN+rVV10 relaxation of a bulk metal in the DFT code (1 atoms): 7 s on 8 vCPUs (AMD EPYC).", "r²SCAN+rVV10 relaxation of a clean slab (64 atoms): 330 s on 16 vCPUs (AMD EPYC).", "PBEsol relaxation of a bulk metal in the DFT code (1 atoms): 5 s on 8 vCPUs (AMD EPYC).", "PBEsol relaxation of a clean slab, 2 runs (64 atoms): 39 to 112 s each on 16 vCPUs (AMD EPYC).", "search for sites and paths on the learned potential PET-OMat-S v1.0.0 (65 atoms): 628 s on 8 vCPUs (AMD EPYC).", "PBEsol single points that steer the search in the DFT code, 23 runs (65 atoms): 21 to 46 s each on 16 vCPUs (AMD EPYC).", "search for sites and paths on the learned potential PET-OMat-S v1.0.0, corrected to the DFT points so far, 13 runs (65 atoms): 52 to 1,248 s each on 8 vCPUs (AMD EPYC, Intel Xeon).", "PBEsol points that settle a minimum, and its search for lower states, in the DFT code, 4 runs (65 atoms): 85 to 126 s each on 16 vCPUs (AMD EPYC).", "PBEsol points that settle a saddle, and its search for lower states, in the DFT code, 5 runs (65 atoms): 57 to 271 s each on 16 vCPUs (AMD EPYC).", "PBEsol single point of a clean slab, with the search for lower states, in the DFT code (64 atoms): 75 s on 16 vCPUs (AMD EPYC).", "PBEsol states of a free atom in the DFT code (1 atoms): 13 s on 8 vCPUs (AMD EPYC).", "r²SCAN+rVV10 single point of a clean slab, with the search for lower states, in the DFT code (64 atoms): 407 s on 16 vCPUs (AMD EPYC).", "r²SCAN+rVV10 states of a free atom in the DFT code (1 atoms): 32 s on 8 vCPUs (AMD EPYC).", "r²SCAN+rVV10 points that settle a minimum, and its search for lower states, in the DFT code, 2 runs (65 atoms): 263 to 613 s each on 16 vCPUs (AMD EPYC).", "r²SCAN+rVV10 single points that steer the search in the DFT code (65 atoms): 93 s on 16 vCPUs (AMD EPYC).", "RPBE relaxation of a bulk metal in the DFT code (1 atoms): 6 s on 8 vCPUs (AMD EPYC).", "RPBE relaxation of a clean slab, 2 runs (64 atoms): 58 to 128 s each on 16 vCPUs (AMD EPYC).", "RPBE single point of a clean slab, with the search for lower states, in the DFT code (64 atoms): 77 s on 16 vCPUs (AMD EPYC).", "RPBE states of a free atom in the DFT code (1 atoms): 13 s on 8 vCPUs (AMD EPYC).", "RPBE points that settle a minimum, and its search for lower states, in the DFT code (65 atoms): 99 s on 16 vCPUs (AMD EPYC)."]}